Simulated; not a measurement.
{"formula": "C16H8F4N2S2", "space_group": "P2_1/c", "property": "point defect", "of": {"defect": "Cl on F's site", "site": ["F", "4e", 0.1747, 0.0522, 0.1117]}, "method": {"name": "HSE06 supercell at one k-point, with the atoms held where r²SCAN+rVV10 left them after a search in PBEsol, and corrected for its size", "program": "VASP 6.6.1, with our DFT code for the band gap and the permittivities, and pydefect 0.10.1 for the correction"}, "notes": ["Charges from +2 to −2 were calculated, in a supercell of 128 atoms whose images lie 9.3 Å apart. There, at one mean-value k-point, away from Γ, VASP relaxed 15 defect structures with PBEsol, and then, with r²SCAN+rVV10, the best at each charge that the defect held. A relaxation stops, often at its first step in the second functional, once it is predicted to gain under 4 meV more in the first or 8 meV in the second, and that gain is counted. One that runs out of steps may have up to 50 meV left. The size correction (after Kumagai and Oba) uses a static permittivity of 3.2 to 3.7 by axis. Of two sites it is on the one that is lowest at a charge of 0, by 0.03 eV in PBEsol. Its other charges were started only there, and on another site its levels may differ.", "VASP then ran HSE06 on one of the defect's structures and on the perfect cell, with the atoms held. Those are the states that were stable in r²SCAN or might become so, and the hybrid hasn't tested any other charge. The valence-band top is the perfect cell's highest level, moved by r²SCAN's step from its k-point to the true top, and the gap of 3.8 eV is HSE06's by our DFT code.", "An electron that might trap itself beside it wasn't sought. Only the nearest neighbours are listed, so longer bonds may be left out.", "The remaining notes are on the crystal's structure and ground state.", "In a crystal of molecules, the gap in r²SCAN+rVV10 was typically 35 to 45% narrower than by G₀W₀ in our tests."], "caution": "Some of these results are doubtful; see the notes after them.", "values": {"host_band_gap_eV": 3.81, "stable_charges": [0], "transition_levels": []}, "structure": {"cell": {"a": 5.6, "b": 7.469, "c": 16.938, "beta": 92.32}, "sites": [["C", "4e", 0.0177, 0.0283, 0.3448], ["C", "4e", 0.0308, 0.0474, 0.7287], ["C", "4e", 0.1619, 0.6306, 0.1224], ["C", "4e", 0.2504, 0.0145, 0.7674], ["C", "4e", 0.3259, 0.6333, 0.5126], ["C", "4e", 0.3352, 0.0234, 0.057], ["C", "4e", 0.4118, 0.5953, 0.2305], ["C", "4e", 0.495, 0.6538, 0.4552], ["H", "4e", 0.1026, 0.6293, 0.7442], ["H", "4e", 0.1883, 0.01, 0.3761], ["H", "4e", 0.2959, 0.0734, 0.8245], ["H", "4e", 0.4173, 0.1289, 0.2407], ["N", "4e", 0.3707, 0.6665, 0.1586], ["S", "4e", 0.1014, 0.7069, 0.0242], ["F", "4e", 0.1747, 0.0522, 0.1117], ["F", "4e", 0.5, 0.6978, 0.9114]], "relaxed_in": "r²SCAN+rVV10", "starting_structure": "a measured one from the Crystallography Open Database"}, "ground_state": {"method": "r²SCAN+rVV10", "program": "our DFT code", "energy_above_hull_meV_per_atom": 362, "magnetic_order": "none"}, "notes_on_the_results": {"notes": ["The defect is neutral at every Fermi level, with no level found in the gap. No positive state was found to be stable in the gap. No negative state was found to be stable in the gap.", "Counting from the valence-band top, the study from r²SCAN+rVV10's energies, in the same gap, has no level in the gap.", "At a charge of 0, it has 1 C at 1.70 Å, where F had 1 C at 1.33 Å, and lies 0.3 Å off the site.", "HSE06 often makes so wide a gap too narrow, by a few tenths of an eV or, in the widest, by over 2 eV, so levels may lie further from one edge or both than is given, and one just inside the true gap may be missed.", "The remaining notes are on the crystal's structure and ground state.", "Its volume ends 7% smaller than in the measured structure from which it began. The calculation leaves out thermal and zero-point expansion."], "on_the_method": {"known_error": "This sort of defect wasn't checked systematically, but donors' levels deeper than 0.1 eV were 0.3 eV from measured ones on average, and anion vacancies' 0.5 eV."}}, "run_times": {"this_property": ["Our DFT code, r²SCAN single point, 2 runs (64 atoms): 9 s (12 k-points) and 23 s (70 k-points) on 16 vCPUs (Intel Xeon).", "Our DFT code, r²SCAN single point with band energies, 4 runs (64 atoms): from 18 s (30 k-points, bands at 4 k-points) to 41 s (12 k-points, bands at 57 k-points) on 16 vCPUs (Intel Xeon), summing to 1.8 min.", "Our DFT code, HSE06 single point with band energies (64 atoms, 8 k-points, bands at 2 k-points): 2.0 min on 32 vCPUs (Intel Xeon).", "Our DFT code, r²SCAN DFPT Γ-point phonons, permittivity and Born charges with their ground state (64 atoms, 12 k-points, further k-points of its own for the field's response): 4.2 min on 16 vCPUs (Intel Xeon).", "pydefect, finite-size charge corrections, 12 runs: 3 to 7 s each on 4 vCPUs (Intel Xeon), summing to 47 s.", "Its runs, timed or not, include those on the perfect crystal, and the semilocal search for the defect's structures."]}}